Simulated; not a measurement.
{"formula": "Rb3Au3Sb2", "space_group": "R-3m", "property": "electric field gradients and quadrupole couplings", "method": {"name": "r²SCAN+rVV10", "program": "dft", "known_error": "These runs use's own PAW data, which differ from the ground state's."}, "notes": ["The gradients are for atoms at rest. Vzz is the tensor's principal value of largest size. A coupling is the size of eQVzz/h, for the isotope's tabulated quadrupole moment Q (Stone, IAEA, INDC(NDS)-0833, 2021). A site's number counts its element's sites in the structure's order.", "Spin–orbit coupling is left out, which can move the gradients at and beside Au and Sb. In our tests it moved some heavy elements' by next to nothing, and Bi's in Bi₂Se₃ by over half.", "The remaining notes are on the crystal's structure and ground state.", "The gap in r²SCAN+rVV10 is typically 20 to 30% too narrow, by our tests."], "structure": {"cell": {"a": 6.406, "c": 21.78}, "sites": [["Rb", "3a", 0, 0, 0], ["Rb", "6c", 0, 0, 0.4198], ["Au", "9d", 0.5, 0, 0.5], ["Sb", "6c", 0, 0, 0.255]], "relaxed_in": "r²SCAN+rVV10", "starting_structure": "a measured one from the Crystallography Open Database"}, "values": {"sites": {"Rb1": {"Vzz_1e21_V_per_m2": -1.78, "asymmetry": 0.0, "isotope": "87Rb", "quadrupole_coupling_size_MHz": 5.74, "highest_NQR_line_MHz": 2.87}, "Rb2": {"Vzz_1e21_V_per_m2": 3.39, "asymmetry": 0.0, "isotope": "87Rb", "quadrupole_coupling_size_MHz": 11.0, "highest_NQR_line_MHz": 5.48}, "Au": {"Vzz_1e21_V_per_m2": -43.3, "asymmetry": 0.2, "Vzz_axis": "towards a neighbouring Sb", "isotope": "197Au", "quadrupole_coupling_size_MHz": 572, "highest_NQR_line_MHz": 288}, "Sb": {"Vzz_1e21_V_per_m2": 0.95, "asymmetry": 0.0, "isotope": "121Sb", "quadrupole_coupling_size_MHz": 12.4, "highest_NQR_line_MHz": 3.73}}}, "ground_state": {"method": "r²SCAN+rVV10", "program": "dft", "energy_above_hull_meV_per_atom": 0, "magnetic_order": "none"}, "notes_on_the_results": {"notes": ["By Löwdin's projections in the DFT code, Au's d orbitals hold 9.80 electrons, and dxy + dx²−y² − (dxz + dyz)/2 − dz² is +0.13, with z along the axis of Vzz. These counts move charge from anions to cations, so they compare only between sites with like neighbours, and to about 0.03 electron. A positive imbalance makes Vzz more positive, but uneven p orbitals, which aren't counted, often outweigh it.", "The gradient at Au is less sure than the known error says. Those of linear gold(I) were 11 to 38% too small, and those of square-planar gold(III) up to 1.9 mm/s off, most of all where the measured one is near zero."]}, "run_times": {"this_property": ["r²SCAN+rVV10 single point with electric field gradients (8 atoms, 196 k-points): 16 s on 4 vCPUs (Intel Xeon).", "r²SCAN+rVV10 single point (8 atoms, 196 k-points): 18 s on 4 vCPUs (AMD EPYC).", "Together these used 2.3 vCPU-minutes."]}}